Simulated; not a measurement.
{"formula": "Pd4Cu3Ga2", "space_group": "P-3m1", "property": "electric field gradients and quadrupole couplings", "method": {"name": "r²SCAN", "program": "our DFT code", "known_error": "In our tests on 74 crystals, 83 quadrupole couplings of various elements lay typically 10% from the measured ones, and within 25% four times in five, though small ones can be far off."}, "notes": ["The gradients are for atoms at rest. Vzz is the tensor's principal value of largest size. A coupling is the size of eQVzz/h, for the isotope's tabulated quadrupole moment Q (Stone, IAEA, INDC(NDS)-0833, 2021). A site's number counts its element's sites in the structure's order."], "caution": "Some of these results are doubtful; see the notes after them.", "values": {"sites": {"Pd1": {"Vzz_1e21_V_per_m2": -5.0, "asymmetry": 0.0, "isotope": "105Pd", "quadrupole_coupling_size_MHz": 79.8, "highest_NQR_line_MHz": 23.9}, "Pd2": {"Vzz_1e21_V_per_m2": 0.72, "asymmetry": 0.0, "isotope": "105Pd", "quadrupole_coupling_size_MHz": 11.4, "highest_NQR_line_MHz": 3.43}, "Cu1": {"Vzz_1e21_V_per_m2": 0.05, "asymmetry": 0.0, "Vzz_axis": "along c (towards a neighbouring Pd)", "isotope": "63Cu", "quadrupole_coupling_size_MHz": 0.249, "highest_NQR_line_MHz": 0.124}, "Cu2": {"Vzz_1e21_V_per_m2": 2.41, "asymmetry": 0.0, "Vzz_axis": "along c (along its bonds to Ga and Pd)", "isotope": "63Cu", "quadrupole_coupling_size_MHz": 12.8, "highest_NQR_line_MHz": 6.41}, "Ga": {"Vzz_1e21_V_per_m2": 2.42, "asymmetry": 0.0, "isotope": "69Ga", "quadrupole_coupling_size_MHz": 10.0, "highest_NQR_line_MHz": 5.0}}}, "structure": {"cell": {"a": 4.207, "c": 7.92}, "sites": [["Pd", "2c", 0, 0, 0.3246], ["Pd", "2d", "1/3", "2/3", 0.1112], ["Cu", "1a", 0, 0, 0], ["Cu", "2d", "1/3", "2/3", 0.4631], ["Ga", "2d", "1/3", "2/3", 0.7774]], "relaxed_in": "r²SCAN", "starting_structure": "a calculated one from the Alexandria database"}, "ground_state": {"method": "r²SCAN", "program": "our DFT code", "energy_above_hull_meV_per_atom": 25, "magnetic_order": "none"}, "notes_on_the_results": {"notes": ["At Cu1, a coarser mesh of k-points changes the gradient by 49%.", "By Löwdin's projections, Cu1's d orbitals hold 9.77 electrons, and dxy + dx²−y² − (dxz + dyz)/2 − dz² is +0.01, with z along the axis of Vzz; Cu2's d orbitals hold 9.77 electrons, and dxy + dx²−y² − (dxz + dyz)/2 − dz² is +0.03, with z along the axis of Vzz. These counts move charge from anions to cations, so they compare only between sites with like neighbours, and to about 0.03 electron. A positive imbalance makes Vzz more positive, but uneven p orbitals, which aren't counted, often outweigh it.", "The gradient at Pd1 and Pd2 is what is left of large parts that cancel. In our repeats of gradients over 0.3 × 10²¹ V/m² that passed our other checks, our DFT code's and VASP's sizes differed by over a quarter at 3 of 36 sites of Pd and 12 of 55 of Pt.", "At Pd1, Pd2 and Ga, a coarser mesh of k-points may change the gradient by up to a quarter, or by 0.04 × 10²¹ V/m² where it is small."]}, "run_times": {"this_property": ["Our DFT code, r²SCAN single point with electric field gradients, 2 runs (9 atoms): 16 s (1,800 k-points) and 25 s (3,993 k-points) on 16 vCPUs (AMD EPYC).", "Our DFT code, r²SCAN single point (9 atoms, 972 k-points): 38 s on 4 vCPUs (AMD EPYC).", "Together these used 13 vCPU-minutes."]}}